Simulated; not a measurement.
{"formula": "C12H16Cu3N16O2", "space_group": "C2/m", "property": "relaxed structure and formation energy", "method": {"name": "r²SCAN+rVV10", "program": "dft", "known_error": "On molecular and organic crystals with hydrogen in our tests, none with a Hubbard U, it put 14 formation energies 0.1 eV per atom below their measured enthalpies, and made volumes 5% too small, on average. Its competing phases and elements may have used one too. Put on one zero, their energies agreed within 0.13 meV per atom in nine of ten, but about one magnetic run in fifty ended in another state."}, "notes": ["The hull is built from a list of measured and predicted phases of these elements, in the same method. Most of those were relaxed by a learned potential and then loosely by DFT, which in a few left the potential's cell as it was.", "In our tests the cohesive energies of 22 transition metals missed by 0.4 eV per atom on average, and a compound carries its elements' errors in proportion.", "The formation energy leaves out zero-point energy, which matters with so much hydrogen.", "An organic compound can lie far above the hull and still keep, since its bonds change only over high barriers.", "The groups are judged by their atoms' distances, and leave out bonds to metals.", "A label such as Cu1 counts that element's sites, in the structure's order.", "The formation energy is relative to fcc Cu, graphite, O₂ molecules, N₂ molecules and H₂ molecules.", "Our list of phases has no other structure of this formula, so none was compared.", "Its gap is called direct or indirect in the zone of the magnetic cell, which is twice as large as the crystal's primitive cell and folds its bands.", "Without a U, the gap in r²SCAN+rVV10 of a compound with moments on an open d shell can be several times too narrow.", "r²SCAN+rVV10 can choose the wrong magnetic order, or give one to a crystal that really has none."], "values": {"formation_energy_eV_per_atom": -0.004, "energy_above_hull_meV_per_atom": 281, "cohesive_energy_eV_per_atom": 4.59, "band_gap_eV": 0.66, "gap_is_direct": true, "least_direct_gap_eV": 0.66, "density_g_per_cm3": 2.18, "volume_Å3_per_atom": 9.44, "magnetic_order": "antiferromagnetic", "kind_of_order_is_decided_in_this_method": true, "net_moment_μB_per_formula_unit": 0.0, "covalent_groups_of_non_metals_per_formula_unit": {"C6H8N8O": 2}, "dimensions_of_bonding": 3, "is_polar": false, "nearest_neighbours_Å": {"C–H": 1.09, "N–N": 1.31, "C–N": 1.33, "C–O": 1.42, "Cu–N": 1.97}, "neighbours": {"Cu1": "4 N at 2.00 Å and 2 O at 2.64 Å [CuN₄ square, angles 86 to 94°]", "Cu2": "4 N (2 at 1.97 and 2 at 2.04 Å) [CuN₄ tetrahedron, angles 99 to 117°]", "C1": "2 N at 1.33 and 1.34 Å (109° apart) and 1 C at 1.48 Å", "C2": "2 H at 1.09 and 1.10 Å (107° apart), 1 O at 1.42 Å and 1 C at 1.51 Å (O–C–C 109°)", "C3": "2 H at 1.09 Å (108° apart) and 2 C at 1.48 and 1.51 Å (C–C–C 112°)", "O": "2 C at 1.42 Å (109° apart) and 1 Cu at 2.64 Å", "N1 and N2": "1 N at 1.33 to 1.36 Å, 1 C at 1.33 to 1.34 Å (N–N–C 105 to 107°) and 1 Cu at 2.00 to 2.04 Å", "N3": "2 N at 1.31 and 1.36 Å (110° apart) and 1 Cu at 1.97 Å", "N4": "2 N at 1.31 and 1.33 Å (108° apart)", "H1, H2, H3 and H4": "1 C at 1.09 to 1.10 Å"}, "shortest_distances_of_other_pairs_Å": {"Cu–Cu": 3.82}, "lowest_mixture_of_other_formulas": [{"formula": "C3H6N6", "space_group": "P2_1/c", "share_of_atoms": 0.51, "formation_energy_eV_per_atom": -0.23}, {"formula": "NH4CH2O2N", "space_group": "Ibam", "share_of_atoms": 0.225, "formation_energy_eV_per_atom": -0.731, "structure_is_from": "the Materials Project"}, {"formula": "C", "share_of_atoms": 0.122}, {"formula": "N2", "space_group": "P4_2/mnm", "share_of_atoms": 0.082, "formation_energy_eV_per_atom": -0.047, "structure_is_from": "the Materials Project"}, {"formula": "Cu", "share_of_atoms": 0.061}], "energy_above_that_mixture_meV_per_atom": 281}, "structure": {"cell": {"a": 7.525, "b": 17.185, "c": 7.655, "beta": 110.91}, "sites": [["Cu", "2a", 0, 0, 0], ["Cu", "4h", 0, 0.2693, 0.5], ["C", "8j", 0.0242, 0.1389, 0.7694], ["C", "8j", 0.1899, 0.4324, 0.2334], ["C", "8j", 0.2349, 0.1385, 0.8351], ["O", "4i", 0.266, 0, 0.8504], ["N", "8j", 0.0846, 0.0853, 0.19], ["N", "8j", 0.0865, 0.1923, 0.3441], ["N", "8j", 0.2328, 0.3295, 0.6306], ["N", "8j", 0.2344, 0.3939, 0.7221], ["H", "8j", 0.0363, 0.4283, 0.2], ["H", "8j", 0.2054, 0.3598, 0.012], ["H", "8j", 0.2184, 0.3094, 0.2181], ["H", "8j", 0.2566, 0.4373, 0.3863]], "relaxed_in": "r²SCAN+rVV10", "before_relaxation": {"source": "a measured one from the Crystallography Open Database", "space_group": "C2/m", "cell": {"a": 7.589, "b": 16.998, "c": 7.925, "beta": 109.47}, "sites": [["Cu", "2a", 0, 0, 0], ["Cu", "4h", 0, 0.2706, 0.5], ["C", "8j", 0.0206, 0.1391, 0.7706], ["C", "8j", 0.1924, 0.4313, 0.2302], ["C", "8j", 0.2293, 0.1397, 0.8334], ["O", "4i", 0.2588, 0, 0.8487], ["N", "8j", 0.0859, 0.0859, 0.1834], ["N", "8j", 0.0878, 0.1909, 0.3445], ["N", "8j", 0.2337, 0.3316, 0.6344], ["N", "8j", 0.2358, 0.3947, 0.7302], ["H", "8j", 0.0575, 0.4269, 0.1956], ["H", "8j", 0.2236, 0.3588, 0.0369], ["H", "8j", 0.2282, 0.3131, 0.2102], ["H", "8j", 0.2433, 0.4348, 0.3597]]}}, "measured": ["Measured at 120 K: a = 7.589 Å, b = 16.998 Å, c = 7.925 Å and β = 109.47° (Inorganic Chemistry, 2012; COD 4328364). The relaxed volume is 4.1% smaller. In the measured cell, the relaxed fractional coordinates put every atom but H within 0.07 Å of its measured place, and every H within 0.21 Å. A measured place of H is often rough, above all where it was found with X-rays, which hardly see H and put it too near the atom that it is bonded to."], "notes_on_the_results": {"notes": ["DFT reaches this structure both by itself and after a learned potential has taken the relaxation's first steps. No distortion of lower symmetry was looked for, except any that an order of spins or orbitals brings, so the crystal may be unstable against one.", "The spins lie 7.5 Å or more apart and hardly couple, so they would be paramagnetic at all but the lowest temperatures."]}, "run_times": {"relaxation_and_ground_state": ["The learned potential PET-MAD, first guess at the structure, which DFT may not use (49 atoms): 41 s on 4 vCPUs (AMD EPYC).", "r²SCAN+rVV10 single point, 15 runs: from 8 s (49 atoms, 40 k-points, light settings) to 72 s (98 atoms, 60 k-points, spin-polarised) on 16 vCPUs, summing to 8.0 min.", "r²SCAN+rVV10 relaxation, 2 runs (49 atoms, spin-polarised): 33 s (3×3×3 k-mesh, 11 steps) and 54 s (40 k-points, 10 steps) on 16 vCPUs (AMD EPYC).", "r²SCAN+rVV10 single point with band energies, 2 runs (98 atoms, 60 k-points, spin-polarised): 85 s (bands at 12 k-points) and 2.6 min (bands at 68 k-points) on 16 vCPUs (AMD EPYC).", "Together these used 3.6 vCPU-hours."]}}